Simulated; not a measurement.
{"formula": "Pd2Bi", "space_group": "I4/mmm", "property": "Bader charges", "method": {"name": "r²SCAN, with Bader's analysis of the density", "program": "our DFT code", "known_error": "In our tests on over 100 crystals, our DFT code's and VASP's mean charges of an element differed by 0.01 e in the median, and by about 0.3 e at most, in perchlorates, where our DFT code's match a calculation with all the electrons."}, "notes": ["A Bader charge is not an oxidation state: in a salt it's usually smaller, and in an alloy it also counts how the atoms share the space.", "Our own script averages the atoms' charges, and gives any maximum of the density on a bond between two like atoms of a non-metal or metalloid to those atoms.", "Electrons between the atoms, as in an electride, count as an atom's unless the density has a maximum there.", "The values leave out spin–orbit coupling."], "caution": "The crystal's structure or ground state is in some doubt; see the notes after the results.", "values": {"mean_charges_e": {"Pd": -0.27, "Bi": 0.53}, "mean_basin_volumes_Å3": {"Pd": 17.7, "Bi": 20.4}}, "structure": {"cell": {"a": 3.615, "c": 8.535}, "sites": [["Pd", "4e", 0, 0, 0.33], ["Bi", "2a", 0, 0, 0]], "relaxed_in": "r²SCAN", "starting_structure": "a calculated one from the Alexandria database"}, "ground_state": {"method": "r²SCAN", "program": "our DFT code", "energy_above_hull_meV_per_atom": 31, "magnetic_order": "none"}, "notes_on_the_results": {"notes": ["The remaining notes are on the crystal's structure and ground state.", "Only estimates put some other structures of this formula higher, so one may still be lower. They rest partly on a stored DFT result in our DFT code's r²SCAN+rVV10, shifted by a fit to the scale of our DFT code's r²SCAN, and partly on a structure that a learned potential relaxed, and DFT didn't."]}, "run_times": {"this_property": ["Our DFT code, r²SCAN single point with Bader charges (3 atoms, 3,888 k-points): 14 s on 4 vCPUs (AMD EPYC)."]}}